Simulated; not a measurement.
{"formula": "Ce3NbO7", "space_group": "Cmcm", "property": "electric field gradients and quadrupole couplings", "method": {"name": "r²SCAN+U (U = 1 eV on Ce)", "program": "dft", "known_error": "In our tests on 74 crystals, none a known magnet or with a U, 83 quadrupole couplings lay typically 10% from the measured ones, but small ones can be far off, and in four salts with nearly degenerate d orbitals Fe's Mössbauer splittings were mostly 1.6 to 3 times too large."}, "notes": ["The gradients are for atoms at rest. Vzz is the tensor's principal value of largest size. A coupling is the size of eQVzz/h, for the isotope's tabulated quadrupole moment Q (Stone, IAEA, INDC(NDS)-0833, 2021). A site's number counts its element's sites in the structure's order.", "Spin–orbit coupling is left out, which can move the gradients at and beside Ce. In our tests it moved some heavy elements' by next to nothing, and Bi's in Bi₂Se₃ by over half.", "The gradients are those of the magnetic state, whose order, uneven filling of the orbitals or slight distortion can give a site a gradient or an asymmetry that the structure's symmetry forbids. Where it makes a site's atoms differ, the largest is given. An NQR line leaves out the hyperfine field of that order, which would split it.", "The remaining notes are on the crystal's structure and ground state.", "In our tests on UO₂, CeO₂ and CeF₃, the gap in r²SCAN+U was about 1 to 3 eV too narrow (against the measured gaps in Chen and Kaltsoyannis, J. Phys. Chem. C 126, 11426, 2022; Lukens et al., Chemical Science, 2023; and Itoh et al., Journal of Luminescence, 2009).", "r²SCAN+U can choose the wrong magnetic order, or give one to a crystal that really has none."], "caution": "Some of these results are doubtful; see the notes after them.", "values": {"sites": {"Ce1": {"Vzz_1e21_V_per_m2": null}, "Ce2": {"Vzz_1e21_V_per_m2": null}, "Nb": {"Vzz_1e21_V_per_m2": 9.64, "asymmetry": 0.52, "Vzz_axis": "at 72° to its shortest bond (to O)", "isotope": "93Nb", "quadrupole_coupling_size_MHz": 74.6, "highest_NQR_line_MHz": 12.2}, "O1": {"Vzz_1e21_V_per_m2": -1.97, "asymmetry": 0.91, "isotope": "17O", "quadrupole_coupling_size_MHz": 1.22, "highest_NQR_line_MHz": 0.328}, "O2": {"Vzz_1e21_V_per_m2": -1.68, "asymmetry": 0.1, "isotope": "17O", "quadrupole_coupling_size_MHz": 1.04, "highest_NQR_line_MHz": 0.311}, "O3": {"Vzz_1e21_V_per_m2": -0.72, "asymmetry": 0.92, "isotope": "17O", "quadrupole_coupling_size_MHz": 0.446, "highest_NQR_line_MHz": 0.119}, "O4": {"Vzz_1e21_V_per_m2": 1.27, "asymmetry": 0.93, "isotope": "17O", "quadrupole_coupling_size_MHz": 0.785, "highest_NQR_line_MHz": 0.21}}}, "structure": {"cell": {"a": 7.67, "b": 10.953, "c": 7.756}, "sites": [["Ce", "4a", 0, 0, 0], ["Ce", "8g", 0.2347, 0.266, 0.25], ["Nb", "4b", 0, 0.5, 0], ["O", "4c", 0, 0.1348, 0.25], ["O", "4c", 0, 0.4469, 0.25], ["O", "4c", 0, 0.8719, 0.25], ["O", "16h", 0.1904, 0.3781, 0.5281]], "relaxed_in": "r²SCAN+U (U = 1 eV on Ce)", "starting_structure": "a calculated one from the Alexandria database"}, "ground_state": {"method": "r²SCAN+U", "program": "dft", "energy_above_hull_meV_per_atom": 0, "magnetic_order": "antiferromagnetic", "kind_of_order_is_decided_in_this_method": false}, "notes_on_the_results": {"notes": ["In 10²¹ V/m², Vzz comes out as +19.0 (asymmetry 0.90) at Ce1 and +14.6 (asymmetry 0.92) at Ce2. That isn't given as a value, since the f shell may be partly filled, and this calculation can't be relied on for which of its orbitals are filled.", "By Löwdin's projections, Nb's d orbitals hold 3.02 electrons, and dxy + dx²−y² − (dxz + dyz)/2 − dz² is +0.06, with z along the axis of Vzz. These counts move charge from anions to cations, so they compare only between sites with like neighbours, and to about 0.03 electron. A positive imbalance makes Vzz more positive, but uneven p orbitals, which aren't counted, often outweigh it.", "Where the asymmetry is near 1, Vzz's sign and axis say little.", "The remaining notes are on the crystal's structure and ground state.", "The magnetic order is undecided, since the lowest states are too close to rank with confidence.", "The electrons with a U may settle in several states, and this is the lowest that a search found in this cell."]}, "run_times": {"this_property": ["r²SCAN+U single point with electric field gradients (22 atoms, 128 k-points, spin-polarised): 2.6 min on 16 vCPUs (Intel Xeon).", "r²SCAN+U single point (22 atoms, 128 k-points, spin-polarised): 2.6 min on 16 vCPUs (Intel Xeon).", "Together these used 85 vCPU-minutes."]}}